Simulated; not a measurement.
{"formula": "Ni3TiSb2(PO4)6", "space_group": "R3", "property": "band gap and magnetic moments under pressure", "method": {"name": "r²SCAN+U (U = 2.4 eV on Ni and 1.4 eV on Ti), from cells of slightly less and more volume with the shape and atoms relaxed, at 0 K", "program": "dft", "known_error": "In our tests of r²SCAN on nine mostly stiff crystals without moments, the gap's dE/d ln V was on average 1.0 eV from the measured one and its dE/dP 7 meV per GPa, though a soft crystal's error per GPa can be many times that, and those tests say nothing of a magnet's slopes."}, "notes": ["The slopes leave out spin–orbit coupling, which can change them.", "The remaining notes are on the crystal's structure and ground state.", "In our tests on oxides of divalent Mn or Ni, the gap in r²SCAN with a U was mostly too narrow, by up to 1.8 eV.", "r²SCAN+U can choose the wrong magnetic order, or give one to a crystal that really has none."], "caution": "Some of these results are doubtful; see the notes after them.", "values": {"gap_slope_with_pressure_meV_per_GPa": null, "gap_slope_with_log_volume_eV": null, "least_direct_gap_slope_with_log_volume_eV": null, "log_moment_slope_with_log_volume": -0.03, "hydrostatic_bulk_modulus_GPa": 99.6}, "structure": {"cell": {"a": 8.617, "c": 20.993}, "sites": [["Ni", "3a", 0, 0, 0], ["Ni", "3a", 0, 0, 0.1968], ["Ni", "3a", 0, 0, 0.4968], ["Ti", "3a", 0, 0, 0.7061], ["Sb", "3a", 0, 0, 0.3509], ["Sb", "3a", 0, 0, 0.8633], ["P", "9b", 0.0012, 0.7056, 0.0941], ["P", "9b", 0.044, 0.372, 0.2682], ["O", "9b", -0.0015, 0.7914, 0.1561], ["O", "9b", -0.0047, 0.7931, 0.0341], ["O", "9b", -0.0113, 0.8164, 0.7644], ["O", "9b", 0.0147, 0.1953, 0.6592], ["O", "9b", 0.0313, 0.1835, 0.2823], ["O", "9b", 0.1357, 0.4525, 0.2069], ["O", "9b", 0.1504, 0.4874, 0.597], ["O", "9b", 0.1808, 0.6919, 0.0864]], "relaxed_in": "r²SCAN+U (U = 2.4 eV on Ni and 1.4 eV on Ti)", "starting_structure": "a calculated one from the Materials Project"}, "ground_state": {"method": "r²SCAN+U", "program": "dft", "energy_above_hull_meV_per_atom": 120, "band_gap_eV": 1.59, "band_gap_with_spin_orbit_eV": 1.6, "magnetic_order": "ferrimagnetic"}, "notes_on_the_results": {"notes": ["With 2% less and more volume (steps of 0.02 in ln V), and the shape and atoms relaxed, in the same magnetic order, the pressure changes by +1.99 and −1.99 GPa, which is a bulk modulus of 99.6 GPa. Each 1% of volume changes a by 0.31% and c by 0.38%.", "The r²SCAN+U gap changes by +84 meV when squeezed and by −59 meV when stretched. Those make no single slope. The squeezed side alone gives a dE/d ln V of −4.19 eV and the stretched side −2.94, and neither counts as a result.", "The least direct gap changes by +77 meV when squeezed and by −67 meV when stretched. Those make no single slope. The squeezed side alone gives a dE/d ln V of −3.87 eV and the stretched side −3.34, and neither counts as a result.", "The integral of the spin density's size, which is 0.17 μB per atom, changes by +0.06% when squeezed and by −0.06% when stretched, so d ln m/d ln V is −0.03. The net moment doesn't change."]}, "run_times": {"this_property": ["r²SCAN+U relaxation in a fixed cell, 7 runs (36 atoms, 98 k-points, spin-polarised): from 1.9 min (7 steps) to 5.9 min (10 steps) on 16 vCPUs, summing to 26 min.", "r²SCAN+U single point with band energies, 3 runs (36 atoms, 98 k-points, bands at 32 k-points, spin-polarised): 63 to 82 s each on 16 vCPUs (Intel Xeon), summing to 3.6 min.", "Together these used 7.9 vCPU-hours."]}}